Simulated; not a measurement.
{"formula": "La3CoAlS7", "space_group": "P6_3", "property": "Bader charges", "method": {"name": "r²SCAN, with Bader's analysis of the density", "program": "our DFT code", "known_error": "In our tests on over 100 crystals, our DFT code's and VASP's mean charges of an element differed by 0.01 e in the median, and by about 0.3 e at most, in perchlorates, where our DFT code's match a calculation with all the electrons."}, "notes": ["Sites are numbered by element in the order of the structure's list, and are given only where an element's atoms differ by 0.05 e or more.", "A Bader charge is not an oxidation state: in a salt it's usually smaller, and in an alloy it also counts how the atoms share the space.", "Our own script averages the atoms' charges, and gives any maximum of the density on a bond between two like atoms of a non-metal or metalloid to those atoms.", "The remaining notes are on the crystal's structure and ground state.", "r²SCAN can choose the wrong magnetic order, or give one to a crystal that really has none."], "caution": "The crystal's structure or ground state is in some doubt; see the notes after the results.", "structure": {"cell": {"a": 10.153, "c": 6.127}, "sites": [["La", "6c", 0.1438, 0.3742, 0], ["Co", "2a", 0, 0, 0.292], ["Al", "2b", "1/3", "2/3", 0.4225], ["S", "2b", "1/3", "2/3", 0.7845], ["S", "6c", 0.0891, 0.2271, 0.5612], ["S", "6c", 0.1003, 0.5792, 0.2786]], "relaxed_in": "r²SCAN", "starting_structure": "a calculated one from the Materials Project"}, "values": {"mean_charges_e": {"La": 1.96, "Co": 0.95, "Al": 2.35, "S": -1.31}, "charges_of_unlike_sites_e": {"S1": -1.42, "S2": -1.19, "S3": -1.4}, "mean_basin_volumes_Å3": {"La": 20.8, "Co": 10.9, "Al": 4.9, "S": 27.9}}, "ground_state": {"method": "r²SCAN", "program": "our DFT code", "energy_above_hull_meV_per_atom": 7, "magnetic_order": "antiferromagnetic"}, "notes_on_the_results": {"notes": ["The remaining notes are on the crystal's structure and ground state.", "In its magnetic order, a distortion shifts atoms by up to 0.04 Å, which is averaged out in the structure that is given.", "Without a U, the gap in r²SCAN of a compound with moments on an open d shell can be several times too narrow."]}, "run_times": {"this_property": ["Our DFT code, r²SCAN single point with Bader charges (48 atoms, 48 k-points, spin-polarised): 88 s on 16 vCPUs (AMD EPYC)."]}}